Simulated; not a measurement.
{"formula": "C5H9N2O8Sm", "space_group": "C222_1", "property": "electric field gradients and quadrupole couplings", "method": {"name": "r²SCAN+rVV10", "program": "our DFT code", "known_error": "In our tests on 74 crystals, 83 quadrupole couplings of various elements lay typically 10% from the measured ones, and within 25% four times in five, though small ones can be far off."}, "notes": ["The gradients are for atoms at rest. Vzz is the tensor's principal value of largest size. A coupling is the size of eQVzz/h, for the isotope's tabulated quadrupole moment Q (Stone, IAEA, INDC(NDS)-0833, 2021). A site's number counts its element's sites in the structure's order.", "Our tests had no ²H, and no ¹⁴N in a molecule. Where water or a CH₃, NH₃ or NH₄ group turns, a measured coupling is an average, and can be far smaller.", "Any hyperfine field from the 4f moments of Sm is left out.", "The remaining notes are on the crystal's structure and ground state.", "Sm is calculated as trivalent, with its 4f electrons held in the core, so their moment and levels are left out. Its PAW file is pslibrary's, regenerated with an added f projector that was set by agreement with VASP.", "Sm's empty 4f level may really lie below the conduction band, and narrow the gap.", "The gap in r²SCAN+rVV10 is usually too narrow, unless a real 4f level lies inside it."], "values": {"sites": {"N": {"Vzz_1e21_V_per_m2": -5.14, "asymmetry": 0.47, "Vzz_axis": "at 89° to the line to its nearest atom, an H", "isotope": "14N", "quadrupole_coupling_size_MHz": 2.54, "highest_NQR_line_MHz": 2.2}, "H1": {"Vzz_1e21_V_per_m2": 2.52, "asymmetry": 0.02, "isotope": "2H", "quadrupole_coupling_size_MHz": 0.174, "highest_NQR_line_MHz": 0.131}, "H2": {"Vzz_1e21_V_per_m2": 2.5, "asymmetry": 0.04, "isotope": "2H", "quadrupole_coupling_size_MHz": 0.173, "highest_NQR_line_MHz": 0.131}, "H3": {"Vzz_1e21_V_per_m2": 2.52, "asymmetry": 0.03, "isotope": "2H", "quadrupole_coupling_size_MHz": 0.174, "highest_NQR_line_MHz": 0.132}, "H4": {"Vzz_1e21_V_per_m2": 3.16, "asymmetry": 0.14, "isotope": "2H", "quadrupole_coupling_size_MHz": 0.219, "highest_NQR_line_MHz": 0.172}, "H5": {"Vzz_1e21_V_per_m2": 2.51, "asymmetry": 0.04, "isotope": "2H", "quadrupole_coupling_size_MHz": 0.173, "highest_NQR_line_MHz": 0.132}, "H6": {"Vzz_1e21_V_per_m2": 3.14, "asymmetry": 0.14, "isotope": "2H", "quadrupole_coupling_size_MHz": 0.217, "highest_NQR_line_MHz": 0.17}, "Sm": {"Vzz_1e21_V_per_m2": null}, "C1": {"Vzz_1e21_V_per_m2": 4.29, "asymmetry": 0.44}, "C2": {"Vzz_1e21_V_per_m2": 4.3, "asymmetry": 0.61}, "C3": {"Vzz_1e21_V_per_m2": 4.29, "asymmetry": 0.43}, "C4": {"Vzz_1e21_V_per_m2": 4.15, "asymmetry": 0.39}, "O1": {"Vzz_1e21_V_per_m2": -13.1, "asymmetry": 0.46, "isotope": "17O", "quadrupole_coupling_size_MHz": 8.11, "highest_NQR_line_MHz": 2.34}, "O2": {"Vzz_1e21_V_per_m2": -11.8, "asymmetry": 0.53, "isotope": "17O", "quadrupole_coupling_size_MHz": 7.33, "highest_NQR_line_MHz": 2.09}, "O3": {"Vzz_1e21_V_per_m2": -12.1, "asymmetry": 0.52, "isotope": "17O", "quadrupole_coupling_size_MHz": 7.47, "highest_NQR_line_MHz": 2.14}, "O4": {"Vzz_1e21_V_per_m2": -12.4, "asymmetry": 0.53, "isotope": "17O", "quadrupole_coupling_size_MHz": 7.68, "highest_NQR_line_MHz": 2.19}}}, "structure": {"cell": {"a": 6.688, "b": 18.752, "c": 8.468}, "sites": [["N", "8c", 0.1383, 0.0606, 0.1672], ["H", "4a", 0.7391, 0, 0], ["H", "4b", 0, 0.151, 0.25], ["H", "4b", 0, 0.8164, 0.25], ["H", "8c", 0.1562, 0.0066, 0.1725], ["H", "8c", 0.1783, 0.2121, 0.4595], ["H", "8c", 0.2341, 0.0907, 0.1014], ["Sm", "4b", 0, 0.3569, 0.25], ["C", "4a", 0.5739, 0, 0], ["C", "4b", 0, 0.0929, 0.25], ["C", "4b", 0, 0.8752, 0.25], ["C", "8c", 0.2236, 0.2578, 0.5339], ["O", "8c", 0.0157, 0.4496, 0.4337], ["O", "8c", 0.1631, 0.0935, 0.725], ["O", "8c", 0.1774, 0.319, 0.4867], ["O", "8c", 0.1823, 0.2548, 0.1589]], "relaxed_in": "r²SCAN+rVV10", "starting_structure": "a measured one from the Crystallography Open Database"}, "ground_state": {"method": "r²SCAN+rVV10", "program": "our DFT code", "energy_above_hull_meV_per_atom": 131, "magnetic_order_without_4f_moments": "none"}, "notes_on_the_results": {"notes": ["In 10²¹ V/m², Vzz comes out as +9.03 (asymmetry 0.51) at Sm. That isn't given as a value, since the 4f electrons are frozen as a round shell, which leaves out their own gradient.", "By Löwdin's projections, N's p orbital along the axis of Vzz holds 1.57 electrons, and the two across it 1.30 each on average. These counts move charge from anions to cations, so they compare only between sites with like neighbours, and to about 0.03 electron. In our tests such counts followed large changes of a gradient, but not always those of about 10%."]}, "run_times": {"this_property": ["Our DFT code, r²SCAN+rVV10 single point with electric field gradients (50 atoms, 72 k-points): 27 s on 16 vCPUs (AMD EPYC).", "Our DFT code, r²SCAN+rVV10 single point (50 atoms, 72 k-points): 52 s on 16 vCPUs (AMD EPYC).", "Together these used 21 vCPU-minutes."]}}